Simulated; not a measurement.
{"formula": "C12H24N3O12Tb", "space_group": "R3", "property": "orbital make-up of the electronic states", "method": {"name": "r²SCAN+rVV10, with Löwdin's projections of the states", "program": "our DFT code", "known_error": "In our tests on 61 crystals, our DFT code and VASP agreed within 0.05 eV on a centre and 1 point on a share nine times in ten, but another choice of orbitals often changes a share by 10 to 60% of itself, and typically moves a centre by 0.1 eV, or by 0.3 for an early metal's d and 0.7 for a metal's p."}, "notes": ["Our DFT code projects the states on free atoms' orbitals, made orthogonal by Löwdin's method, and our own script averages over energy, so counts and shares are approximate.", "A shell's centre is the mean energy of the middle 80% of its filled states, over all its element's atoms, and its marks are the means around their 10% and 90% points. Its count includes its share of the bonds, so a formally empty shell has one too.", "What a shell has below the lowest energy that is counted, as in the 2s bands of N, O and F, is left out, so its count can be short.", "Energies are from the valence-band top, and states are counted down to −12 eV. A shell may have gaps between its marks, so its centre is a mean and needn't be a level. Weight in a distant band can pull a mark far out, and the centre too.", "The shares of the highest filled and the lowest empty state are means over any states that are degenerate with them. Those within 0.3 eV can differ, since a flatter band nearby can outweigh that state.", "The rest of the states lies in shells that aren't named, such as most elements' outer s, or in no orbital, as between the atoms. Most metals' empty p shells aren't projected on, so their neighbours' counts and shares take in part of that weight.", "The d shell of Tb is wide enough to take in part of the neighbours' states, so its weight in the filled states can be too high.", "The remaining notes are on the crystal's structure and ground state.", "Tb is calculated as trivalent, with its 4f electrons held in the core, so their moment and levels are left out. Its PAW file is pslibrary's, regenerated with an added f projector that was set by agreement with VASP.", "Tb's filled 4f level can really lie above the anions' bands, and narrow the gap greatly.", "The gap in r²SCAN+rVV10 is usually too narrow, unless a real 4f level lies inside it."], "values": {"filled_shells": {"N 2p": {"electrons_per_atom": 3.7, "centre_eV": -4.72, "lower_mark_eV": -9.2, "upper_mark_eV": -0.1}, "H 1s": {"electrons_per_atom": 0.6, "centre_eV": -5.12, "lower_mark_eV": -8.8, "upper_mark_eV": -2.7}, "Tb 5d": {"electrons_per_atom": 1.1, "centre_eV": -3.42, "lower_mark_eV": -6.6, "upper_mark_eV": -1.0}, "C 2p": {"electrons_per_atom": 2.4, "centre_eV": -4.76, "lower_mark_eV": -7.7, "upper_mark_eV": -2.2}, "O 2p": {"electrons_per_atom": 4.8, "centre_eV": -2.97, "lower_mark_eV": -7.0, "upper_mark_eV": -0.4}}, "shares_within_0.3_eV_of_the_valence_band_top_percent": {"O 2p": 59, "N 2p": 25, "C 2p": 10, "H 1s": 2, "the rest": 3}, "shares_within_0.3_eV_of_the_conduction_band_bottom_percent": {"C 2p": 51, "O 2p": 27, "H 1s": 10, "Tb 5d": 3, "N 2p": 3, "the rest": 6}, "shares_of_the_highest_filled_state_percent": {"O 2p": 44, "N 2p": 41, "C 2p": 9, "H 1s": 2, "Tb 5d": 1, "the rest": 3}, "shares_of_the_lowest_empty_state_percent": {"C 2p": 50, "O 2p": 26, "H 1s": 12, "N 2p": 4, "Tb 5d": 1, "the rest": 8}}, "structure": {"cell": {"a": 15.96, "c": 5.913}, "sites": [["N", "9b", 0.0786, 0.5957, 0.0062], ["H", "9b", 0.0099, 0.1108, 0.3068], ["H", "9b", 0.0283, 0.3961, 0.1751], ["H", "9b", 0.0281, 0.4852, 0.3529], ["H", "9b", 0.0192, 0.7321, 0.0459], ["H", "9b", 0.0439, 0.8273, 0.4849], ["H", "9b", 0.1425, 0.415, 0.5604], ["H", "9b", 0.1521, 0.7302, 0.857], ["H", "9b", 0.1853, 0.0582, 0.4772], ["Tb", "3a", 0, 0, 0.7289], ["C", "9b", 0.0134, 0.5011, 0.9933], ["C", "9b", 0.0121, 0.7873, 0.1388], ["C", "9b", 0.0324, 0.8687, 0.9761], ["C", "9b", 0.1124, 0.3375, 0.5353], ["O", "9b", 0.0434, 0.122, 0.0363], ["O", "9b", 0.1144, 0.0189, 0.4597], ["O", "9b", 0.1542, 0.1498, 0.7814], ["O", "9b", 0.1594, 0.3613, 0.1441]], "relaxed_in": "r²SCAN+rVV10", "starting_structure": "a measured one from the Crystallography Open Database"}, "ground_state": {"method": "r²SCAN+rVV10", "program": "our DFT code", "energy_above_hull_meV_per_atom": 89, "magnetic_order_without_4f_moments": "none"}, "notes_on_the_results": {"notes": ["The remaining notes are on the crystal's structure and ground state.", "Its volume ends 8% smaller than in the measured structure from which it began. The calculation leaves out thermal and zero-point expansion."]}, "run_times": {"this_property": ["Our DFT code, r²SCAN+rVV10 single point with density of states (52 atoms, 5×5×5 k-mesh, 10×10×10 k-mesh for the density of states): 2.5 min on 16 vCPUs (AMD EPYC)."]}}